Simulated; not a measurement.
{"formula": "TiNbPd2", "space_group": "P4/mmm", "property": "magnetic ground state among collinear orders", "method": {"name": "r²SCAN", "program": "dft", "known_error": "On metals with no moment on V to Ni or in an f shell in our tests, it told rightly whether a magnet has a net moment or is an antiferromagnet in 4 of 7, gave moments to 7 of 18 that have no magnetic order, and made weak magnets' moments several times too large. Its competing phases and elements may have used any of our builds. Put on one zero, their energies agreed within 0.13 meV per atom in nine of ten, but about one magnetic run in fifty ended in another state."}, "notes": ["The moments are spins alone, and a site's is that within a sphere whose radius is about 0.4 of its atom's shortest bond.", "r²SCAN can give a metal moments that are too large, or that the real one lacks, and can choose the wrong order."], "caution": "Some of these results are doubtful; see the notes after them.", "structure": {"cell": {"a": 2.813, "c": 7.962}, "sites": [["Ti", "1a", 0, 0, 0], ["Nb", "1b", 0, 0, 0.5], ["Pd", "2h", 0.5, 0.5, 0.2414]], "relaxed_in": "r²SCAN", "starting_structure": "a calculated one from the Alexandria database"}, "values": {"magnetic_order": "antiferromagnetic", "kind_of_order_is_decided_in_this_method": false, "net_moment_μB_per_formula_unit": 0.0, "site_moments_μB": {"Ti": [0.63, -0.63]}, "list_of_orders": [{"order": "the ground state's order (spins opposed in none of the Ti–Ti pairs at 2.81 Å, none at 3.98 Å and all at 7.96 Å)", "energy_meV_per_magnetic_atom": -0.5}, {"order": "parallel spins", "energy_meV_per_magnetic_atom": 0}, {"order": "spins opposed in none of the Ti–Ti pairs at 2.81 Å, none at 3.98 Å and half at 7.96 Å", "energy_meV_per_magnetic_atom": 0.9}, {"order": "spins opposed in 1/4 of the Ti–Ti pairs at 2.81 Å, half at 3.98 Å and none at 7.96 Å", "energy_meV_per_magnetic_atom": 9.7}]}, "ground_state": {"method": "r²SCAN", "program": "dft", "energy_above_hull_meV_per_atom": 69}, "notes_on_the_results": {"notes": ["By their coarse meshes of k-points, the list's energies can be several meV off.", "The magnetic order is undecided, since the lowest states are too close to rank with confidence. One of them has a net moment of 0.8 μB per formula unit, and the values are for another. Spins are parallel out to 6.29 Å, and opposed in 1/3 of the Ti–Ti pairs at 7.96 Å and in 2/3 at 8.44 Å. The spins form alternating (001) layers, 8.0 Å apart.", "This is the lowest state found from 11 collinear starts. The list's distances and energies, per Ti, are from rougher runs with fewer k-points, on the structure relaxed from parallel spins. With the full k-points, and relaxed only where that promised a gain, this state lies 2.1 meV per Ti below parallel spins. Relaxing this order promised next to no gain, so its structure is the one to which the parallel start relaxed. The list leaves out further states, from +17.8 up."]}}